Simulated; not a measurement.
{"formula": "Al2SbAs", "space_group": "P-4m2", "property": "a dopant's or impurity's charge states, levels and formation energy", "of": {"defect": "interstitial Co"}, "series": ["Guests between the atoms in Al2SbAs (P-4m2)", "Co between the atoms in different crystals"], "results": {"r²SCAN+rVV10": {"method": {"name": "r²SCAN+rVV10 supercell at one k-point, searched from several starting structures in PBEsol, corrected for its size, and set against HSE06's band edges, with the energies of the states that are stable or nearly so from a larger supercell of 96 atoms at four k-points", "program": "VASP 6.6.1 for the supercells and the alignment of the band edges, and our DFT code for the host's permittivities, gap in HSE06 and competing phases, with our own scripts for the search, the relaxations and the size correction", "known_error": "As it's run here, against 10 measured levels of interstitials (all in Si or Ge), this method was 0.08 eV off on average, or 7% of the gap (18% at worst), where guessing mid-gap is 27% off. Any that it didn't find in the gap (2) count as at its edge. That passed our mark. The tests of the method as it's run here weren't blind: the calculation, and our rules for which values count, were refined after results on those cases had been seen, though nothing was fitted to them. Formation energies were checked only for 8 interstitial 3d metals in Si, and were 0.43 eV (16%) from measured ones on average, and mostly too low.", "formation_energies": "They are VASP's, all lowered by 0.03 eV, which is our DFT code's difference from it on single points at a charge of +1, each with its own elements. That is because VASP's PAW files here are lighter."}, "values": {"host_band_gap_in_HSE06_eV": 1.33, "stable_charges": [1, 0], "further_charges_may_be_stable": true, "transition_levels": [{"charges": "+1/0", "above_valence_band_eV": null, "below_conduction_band_eV": null}], "formation_energy_with_fermi_level_at_valence_band_top_eV": {"+2": 1.7, "+1": 1.16, "0": null, "-1": 4.26}, "formation_energy_with_fermi_level_in_mid_gap_eV": 1.83, "growth_for_these_energies": {"favours_the_defect": "most", "chemical_potentials_from_elements_at_0_K_eV": {"Co": -0.62}, "in_equilibrium_with": ["the phases into which the crystal would decompose, in its place", "solid CoSb₃ from the Materials Project", "solid AlSb from the Materials Project", "solid CoAl from the Materials Project"]}, "unpaired_electrons": {"+1": 2}}, "bader_charges": {"method": "Bader's partition of r²SCAN+rVV10's density in our DFT code, on VASP's structures and spins, in units of e. They are usually much smaller than formal charges.", "by_the_cell's_charge": {"+1": {"guest": 0.17, "nearest_neighbours": [{"element": "Al", "count": 4, "mean_charge": 1.98, "in_the_perfect_crystal": 1.99}, {"element": "Sb", "count": 4, "mean_charge": -1.82, "in_the_perfect_crystal": -1.91}, {"element": "As", "count": 2, "mean_charge": -2.0, "in_the_perfect_crystal": -2.06}]}}}, "second_code": {"method": "Our DFT code repeated the stable states in r²SCAN+rVV10 as single points on VASP's structures and spins, with its own PAW files and its own energies of the elements. It then searched each for a lower electronic state, with the spin free and the atoms held. The structures, the band edges, any change in a larger supercell and any hydrogen-like estimate are taken from the first calculation, so those aren't checked.", "formation_energy_from_the_elements_in_mid_gap": {"VASP_eV": 1.24, "dft_eV": 1.21, "difference_as_percent": -2.3}, "search_by_charge": {"+1": "It found no state more than 0.05 eV lower."}}}, "HSE06": {"method": {"name": "HSE06 supercell at one k-point, with the atoms relaxed from where r²SCAN+rVV10 left them after a search in PBEsol, and also from where the other hybrid did, and corrected for its size, with r²SCAN+rVV10's changes of energy in a larger supercell of 96 atoms at four k-points", "program": "Our DFT code, after the semilocal runs in VASP 6.6.1, with our own scripts for the search, the relaxations and the size correction", "known_error": "As it's run here, against 9 measured levels of interstitials (all in Si or Ge), this method was 0.13 eV off on average, or 12% of the gap (28% at worst), where guessing mid-gap is 26% off. Any that it didn't find in the gap (2) count as at its edge. That missed our pass mark, since it lacked over a fifth of the levels. It gave no value for 1 more. The tests of the method as it's run here weren't blind: the calculation, and our rules for which values count, were refined after results on those cases had been seen, though nothing was fitted to them."}, "values": {"host_band_gap_eV": 1.34, "stable_charges": [1, 0], "further_charges_may_be_stable": true, "transition_levels": [{"charges": "+1/0", "above_valence_band_eV": null, "below_conduction_band_eV": null}]}}, "DD-RSH-CAM": {"method": {"name": "DD-RSH-CAM supercell at one k-point, with the atoms relaxed from where r²SCAN+rVV10 left them after a search in PBEsol, and corrected for its size, with r²SCAN+rVV10's changes of energy in a larger supercell of 96 atoms at four k-points", "program": "Our DFT code, after the semilocal runs in VASP 6.6.1, with our own scripts for the search, the relaxations and the size correction", "known_error": "As it's run here, against 9 measured levels of interstitials (all in Si or Ge), this method was 0.23 eV off on average, or 20% of the gap (54% at worst), and mostly too high, where guessing mid-gap is 26% off. Any that it didn't find in the gap (2) count as at its edge. That missed our pass mark, since it lacked over a fifth of the levels. It gave no value for 1 more. The tests of the method as it's run here weren't blind: the calculation, and our rules for which values count, were refined after results on those cases had been seen, though nothing was fitted to them."}, "values": {"host_band_gap_eV": 1.42, "stable_charges": [2, 1, 0], "further_charges_may_be_stable": true, "transition_levels": [{"charges": "+2/+1", "above_valence_band_eV": 0.28, "below_conduction_band_eV": 1.15}, {"charges": "+1/0", "above_valence_band_eV": null, "below_conduction_band_eV": null}], "capture_of_a_carrier": {"charge_before": 2, "captures": "electron", "zero_phonon_line_eV": 1.15, "relaxation_energy_eV": 0.15, "mean_phonon_energy_meV": 36, "huang_rhys_factor": 4.2, "classical_barrier_to_nonradiative_capture_eV": 1.6, "emission_peak_if_radiative_eV": 0.99, "emission_width_at_300_K_eV": 0.23}}}}, "agreement": "The functionals r²SCAN+rVV10, HSE06 and DD-RSH-CAM agree that this defect can turn positive (a donor level), but not on its charges: in r²SCAN+rVV10 and HSE06 it is stable at a charge of +1 and 0; in DD-RSH-CAM at +2, +1 and 0. A level counts here however deep it is, and needn't dope the crystal. Further charges may be stable in each. No level has a value in two of them. Levels that aren't settled in r²SCAN+rVV10, HSE06 and DD-RSH-CAM are left out of this comparison, and may differ more. These results aren't independent: the hybrids start from r²SCAN+rVV10's structures and spins, or from each other's, and try no other charge, and r²SCAN+rVV10 takes HSE06's band edges. At a charge of +2 their spins differ, with a net moment of 1 μB in r²SCAN+rVV10, 1 μB in HSE06 and 3 μB in DD-RSH-CAM.", "formation_energy_from_the_elements_in_mid_gap": {"about": "The guest comes from its element at 0 K, and any atom that it replaces returns to its own, so no compound limits their chemical potentials. The Fermi level is in the middle of HSE06's gap, and each method has its own lowest charge there. The elements have r²SCAN's structures and magnetic orders in each method, but for weak moments and moves worth under 0.05 eV, and any change that r²SCAN found in a larger supercell is added in each. Unless it's noted otherwise, the r²SCAN and rev-vdW-DF2 values are VASP's, shifted by our DFT code's difference from it on single points in r²SCAN. The HSE06 value comes from the same code and supercells as its levels, with no dispersion forces. The rev-vdW-DF2 value comes from single points in VASP on r²SCAN's structures and spins, at each charge within 0.5 eV of the lowest in r²SCAN. HSE06's and rev-vdW-DF2's formation energies haven't been checked against measurements.", "r²SCAN+rVV10": {"program": "VASP, shifted towards our DFT code", "charge": 1, "energy_eV": 1.21}, "HSE06": {"no_value": "It isn't settled in this method."}, "rev-vdW-DF2": {"program": "VASP, shifted towards our DFT code", "charge": 1, "energy_eV": 1.59}, "agreement": {"on_the_sign": "they agree", "spread_eV": 0.38, "spread_as_percent_of_the_mean_size": 27}}, "explaining_quantities": {"about": "These are for the first supercell, and the charges that came out stable, except those whose energy is only an estimate. Each functional relaxes from the last one's structure, and stops once it's predicted to gain under 8 meV more (16 in r²SCAN, after its first step), so distances may be a few hundredths of an Å off its own minimum, or still the last one's. One k-point can split bonds that should be equal, by as much as 6% for a soft centre in a narrow gap, and so a splitting of that size doesn't show a real distortion. A guest's move off its site may be false too. Orbitals are Kohn–Sham ones at the supercell's one k-point, which misses the band edges, and count from that functional's own valence-band top with no correction for the cell's charge, so they aren't transition levels. The nearest atoms needn't all be bonded.", "host_band_edges_on_r²SCAN+rVV10's_structure_with_the_mean_potentials_aligned": {"r²SCAN+rVV10": {"valence_band_top_eV": 0.0, "conduction_band_bottom_eV": 1.02}, "HSE06": {"valence_band_top_eV": -0.25, "conduction_band_bottom_eV": 1.08}}, "host_static_permittivity_in_r²SCAN_principal_values": [11.1, 11.1, 11.2], "r²SCAN+rVV10": {"moments_and_shares": "within VASP's atomic spheres", "by_charge": {"+1": {"nearest_atoms_Å": {"Al": [2.65, 2.66, 2.7, 2.71], "As": [2.9, 2.98], "Sb": [2.93, 2.93, 2.95, 2.95]}, "largest_move_of_a_host_atom_Å": 0.06, "the_cell's_moment_μB": 2, "moment_on_the_guest_μB": 1.82, "highest_filled_orbital": {"eV": -0.27, "percent_on_the_guest": 15}, "lowest_empty_orbital": {"eV": 1.24, "percent_on_the_guest": 26}}}}, "HSE06": {"moments_and_shares": "Hirshfeld's and Voronoi's, in our DFT code", "by_charge": {"+1": {"is_settled": false, "nearest_atoms_Å": {"Al": [2.66, 2.67, 2.71, 2.71], "As": [2.9, 2.97], "Sb": [2.94, 2.94, 2.95, 2.95]}, "largest_move_of_a_host_atom_Å": 0.07, "the_cell's_moment_μB": 2, "moment_on_the_guest_μB": 1.86, "highest_filled_orbital": {"eV": -0.34, "percent_on_the_guest": 3}, "lowest_empty_orbital": {"eV": 1.61, "percent_on_the_guest": 9}}}}, "DD-RSH-CAM": {"moments_and_shares": "Hirshfeld's and Voronoi's, in our DFT code", "by_charge": {"+2": {"nearest_atoms_Å": {"Al": [2.76, 2.77, 2.8, 2.81], "As": [2.9, 2.95], "Sb": [2.92, 2.93, 2.94, 2.97]}, "largest_move_of_a_host_atom_Å": 0.17, "the_cell's_moment_μB": 3, "moment_on_the_guest_μB": 2.75, "highest_filled_orbital": {"eV": -0.44, "percent_on_the_guest": 1}, "lowest_empty_orbital": {"eV": 1.36, "percent_on_the_guest": 16}}, "+1": {"nearest_atoms_Å": {"Al": [2.67, 2.68, 2.72, 2.72], "As": [2.9, 2.97], "Sb": [2.95, 2.95, 2.96, 2.96]}, "largest_move_of_a_host_atom_Å": 0.08, "the_cell's_moment_μB": 2, "moment_on_the_guest_μB": 1.97, "highest_filled_orbital": {"eV": -0.37, "percent_on_the_guest": 1}, "lowest_empty_orbital": {"eV": 1.7, "percent_on_the_guest": 8}}}}}, "structure": {"host": {"relaxed_in": "r²SCAN+rVV10", "relaxed_by": "our DFT code", "cell": {"a": 4.179, "c": 5.918}, "sites": [["Al", "2g", 0, 0.5, 0.2691], ["Sb", "1a", 0, 0, 0], ["As", "1c", 0.5, 0.5, 0.5]], "starting_structure": "an ordered model of a disordered alloy, made by putting other elements into a structure from the Materials Project or the Crystallography Open Database and relaxing it with the learned potential PET-OMat"}, "defect_in_r²SCAN+rVV10": {"supercell_vectors_Å": [[-4.179, -8.358, -5.918], [4.179, -8.358, 5.918], [-8.358, 4.179, 5.918]], "the_16_nearest_atoms_from_the_guest_by_charge_Å": {"+1": [["Al", 2.13, 0.01, 1.58], ["Al", -2.13, 0.0, 1.59], ["Al", -0.01, -2.13, -1.67], ["Al", 0.0, 2.13, -1.67], ["As", 0.0, 0.0, 2.9], ["Sb", 2.07, -2.08, -0.04], ["Sb", -2.07, 2.08, -0.03], ["Sb", -2.09, -2.09, -0.03], ["Sb", 2.09, 2.09, -0.05], ["As", 0.0, 0.0, -2.98], ["Al", -0.01, 2.11, 4.27], ["Al", 0.0, -2.11, 4.28], ["Al", -2.11, 0.0, -4.36], ["Al", 2.11, 0.01, -4.36], ["Al", 2.06, -4.18, 1.56], ["Al", 2.07, 4.19, 1.55]]}}}, "notes": {"on all the methods": ["Charges from +3 to −1 were calculated, in a supercell of 48 atoms whose images lie 11.1 Å apart. There, at one mean-value k-point, away from Γ, VASP relaxed 131 defect structures with PBEsol, and then, with r²SCAN+rVV10, the best at each charge that the defect held. A relaxation stops, often at its first step in the second functional, once it is predicted to gain under 4 meV more in the first or 8 meV in the second (16 after its first step), and that gain is counted. One that runs out of steps may have up to 50 meV left. The size correction (after Kumagai and Oba) uses a static permittivity of 11.1 to 11.2 by axis. Of the structures in PBEsol, 84 began from random places, at charges of +2, +1, 0 and −1, and one of these came to no usable end. An earlier best structure at each such charge was also relaxed further in PBEsol, towards a tolerance of 0.2 meV. Where PBEsol left other forms near the best there, the lowest few were relaxed in r²SCAN+rVV10 too. Last, two in PBEsol began from the best structure of a nearby charge. That stage, with its finds carried to nearby charges, lowered the first supercell's own state by 0.11 eV at −1.", "Only its likeliest places and some random ones were calculated, so a lower one may have been missed.", "A guest that takes a host atom's site, and leaves that atom between the others, can count as this defect too, but the search often misses such forms. The values aren't compared with those of the two as separate defects, which may cost less.", "Only the nearest neighbours are listed, so longer bonds may be left out.", "Every value leaves out spin–orbit coupling, which in r²SCAN+rVV10 narrows the host's gap by 0.17 eV (17%).", "The host was relaxed with its symmetry kept. On a coarser k-mesh that both codes took, VASP's gap with the supercell's PAW files differs from our DFT code's in HSE06 by +0.025 eV (+1.9%), and in DD-RSH-CAM by +0.101 eV (+7.2%). The conduction-band bottom is set by our DFT code's gap, so depths below it from VASP's cells would change by as much against VASP's own.", "DD-RSH-CAM's share of exact exchange comes from the electronic permittivity in r²SCAN, and wasn't made self-consistent. Fitted to the screening in the random-phase approximation on r²SCAN's bands, its inverse range is 1.17 Å⁻¹.", "The search can still miss a lower structure. In 91 settled defects of a random sample, twelve further random starting structures at each charge that they held lowered the least energy at some Fermi level by over 0.1 eV in 11, in r²SCAN's first supercell. The median of those falls was 0.4 eV (17% of the gap), and the largest 1.9 eV. Counting unstable charges too, 27 of 424 states fell by over 0.1 eV. This record's search had one more round than was tested there, and how often that still misses a structure wasn't measured.", "At a charge of −1, the search's last stage replaced its earlier state, for a gain of under 0.5 eV. That earlier state could still be the lower in a larger supercell or a hybrid.", "To scale any error here, 0.1 eV is 7.5% of this crystal's gap in HSE06. The tests and other runs of ours that the methods' notes cite mostly used earlier builds of the programs."], "on r²SCAN+rVV10": ["Aligned by the mean electrostatic potential, HSE06's valence-band top lies 0.25 eV below r²SCAN+rVV10's, and its conduction-band bottom 0.06 eV above r²SCAN+rVV10's, whose gap is 1.02 eV with the supercell's settings. Unless it is said below, a deep level stays put while those edges move, so its depth changes by that edge's shift.", "With r²SCAN+rVV10, VASP also relaxed the states that are stable or nearly so in a larger supercell, of 96 atoms whose images lie 14.5 Å apart, and corrected them likewise. That changed their energies by −0.01 eV at +1 and +0.08 eV at 0. In that cell they and the perfect crystal were last relaxed with four k-points in place of one, which by itself changed their energies by up to 0.01 eV, except that a state with a trapped or a widely spread carrier kept one, and takes that change from a state without it. The results include those changes, while the structures are the first cell's. Any other charge takes the change of the nearest one that was repeated. Counting from the valence-band top, the first cell alone gave (+1/0) not settled.", "The level (+1/0) isn't given: a further electron may well be held like the one before it, but this method can't show how deeply. It isn't known whether the defect can turn negative.", "At a charge of +1, with two unpaired electrons and 94% of the atoms' spin on one Co, it has 4 Al at 2.65 to 2.71 Å, 2 As at 2.90 to 2.98 Å and 4 Sb at 2.94 Å.", "At a charge of −1 it or the atoms near it can rearrange, but the best such structure that was found misses being stable by 0.46 eV where it comes nearest: it has 3 Al at 2.37 to 2.45 Å, 2 As at 2.42 Å and 1 Sb at 2.62 Å.", "These energies put the crystal 37 meV per atom above its competing phases of other formulas, so it is taken as level with them, which narrows the chemical potentials' range or fixes them. From its element at 0 K, whatever else that would form, it costs 0.62 eV less.", "Where Co has a partly filled d or f shell, its levels are less sure, since r²SCAN misplaces such a shell.", "These further numbers aren't settled. By r²SCAN+rVV10's own states, at +3, +2, +1, 0 and −1, (+1/0) lies 0.15 eV inside the conduction band. A carrier in a wide orbital is counted from its band edge there, and moves with it from r²SCAN to HSE06. The energy of so spread an electron depends on the cell. At its one k-point, the perfect crystal's lowest empty level lies 0.46 eV above the conduction-band bottom.", "These numbers aren't settled, and are only for information. With the Fermi level at the valence-band top, the formation energy came out at 2.47 eV or less at a charge of 0. A bound isn't a run's energy, but that of the next charge with a weakly bound carrier added.", "No formation energy is given at a charge of +3, where the spin that lay lowest in PBEsol had some of its charge in a band, so that the one that was kept may be an excited state.", "At a charge of +2, where it isn't stable, the last carriers may be the band's own, which only so small a cell holds near the defect.", "The chemical potentials rest on energies at 0 K in r²SCAN+rVV10, by our DFT code, of the elements, the host and any competing phases, each relaxed within its symmetry and searched for lower magnetic states in small cells. Those phases were picked from lists of known and predicted crystals by earlier calculations and learned potentials' estimates, so one may have been missed. Unmeasured cells that seem to be only the host with a little of the guest weren't counted."], "on HSE06": ["Our DFT code then relaxed the perfect cell and ten of the defect's structures in HSE06, on the same lattice but without dispersion forces. The perfect cell's atoms moved by up to 0.01 Å, which gained 0.01 eV, and the defect's structures were given the same moves beforehand. The valence-band top and the gap of 1.34 eV are HSE06's by our DFT code for the crystal's own cell, whose atoms were relaxed likewise, but on a k-mesh and with its symmetry kept. That widened the gap by 0.01 eV.", "At each structure's end our DFT code searched for a lower electronic state, with the net spin free. The atoms were held in that search, so it can miss a state that is lower only once they have moved. At a charge of +3 it found a state 1.03 eV lower, with a net moment of 2.0 μB, which isn't counted, since a carrier is in a band or a wide orbital there, which gains too much by exchange with itself in so small a cell.", "At a charge of +2 the defect was also relaxed from the structure and spin that it has in DD-RSH-CAM, which gave no clearly lower state that it holds tightly.", "With r²SCAN+rVV10, VASP also relaxed the states that are stable or nearly so in a larger supercell, of 96 atoms whose images lie 14.5 Å apart, and corrected them likewise. That changed their energies by −0.01 eV at +1 and +0.08 eV at 0. In that cell they and the perfect crystal were last relaxed with four k-points in place of one, which by itself changed their energies by up to 0.01 eV, except that a state with a trapped or a widely spread carrier kept one, and takes that change from a state without it. HSE06 wasn't run in that cell, and its energies at those charges are given the same changes. Any other charge takes the change of the nearest one that was repeated.", "As the Fermi level rises through the gap, the defect's charge goes from +1 to 0. (+1/0) isn't settled: at a charge of 0, a further electron may well be held like the one before it, but this method can't show by how much. It isn't known whether the defect can turn negative.", "Counting from the valence-band top, the study from r²SCAN+rVV10's energies, in HSE06's gap of 1.33 eV on r²SCAN's structure, has (+1/0) not settled.", "At a charge of +1, with two unpaired electrons and 93% of the atoms' spin on one Co, it has 4 Al at 2.66 to 2.71 Å, 2 As at 2.90 to 2.97 Å and 4 Sb at 2.94 Å.", "The defect's own relaxation in HSE06 gained 0.02 eV at +3, 0.01 eV at +2, 0.01 eV at +1, 0.01 eV at 0 and 0.33 eV at −1.", "Where Co has a partly filled d or f shell, its levels are less sure, since its starting structures and spins come from semilocal functionals, and a hybrid too can misplace such a shell.", "These further numbers aren't settled. By HSE06's own states, at +3, +2, +1, 0 and −1, (+1/0) lies 0.11 eV inside the conduction band. The energy of so spread an electron depends on the cell. At its one k-point, the perfect crystal's lowest empty level lies 0.49 eV above the conduction-band bottom, and the electron gains up to 0.11 eV by exchange with itself."], "on DD-RSH-CAM": ["Our DFT code then relaxed the perfect cell and nine of the defect's structures in DD-RSH-CAM, on the same lattice but without dispersion forces. The perfect cell's atoms moved by up to 0.01 Å, which gained 0.00 eV, and the defect's structures were given the same moves beforehand. The valence-band top and the gap of 1.42 eV are DD-RSH-CAM's by our DFT code for the crystal's own cell, whose atoms were relaxed likewise, but on a k-mesh and with its symmetry kept. That widened the gap by 0.01 eV. DD-RSH-CAM's share of exact exchange falls from 100% at short range to 11% at long range, which is the inverse of the crystal's electronic permittivity, and is half way between at 0.4 Å.", "At each structure's end our DFT code searched for a lower electronic state, with the net spin free. The atoms were held in that search, so it can miss a state that is lower only once they have moved. At a charge of +3 it found a state 3.01 eV lower, with a net moment of 2.0 μB, which isn't counted, since a carrier is in a band or a wide orbital there, which gains too much by exchange with itself in so small a cell. At a charge of +2 the state that counts is that search's, with three unpaired electrons, and lies 0.92 eV below the state with one unpaired electron from which the search began, which is part of its gain on relaxing.", "With r²SCAN+rVV10, VASP also relaxed the states that are stable or nearly so in a larger supercell, of 96 atoms whose images lie 14.5 Å apart, and corrected them likewise. That changed their energies by −0.01 eV at +1 and +0.08 eV at 0. In that cell they and the perfect crystal were last relaxed with four k-points in place of one, which by itself changed their energies by up to 0.01 eV, except that a state with a trapped or a widely spread carrier kept one, and takes that change from a state without it. DD-RSH-CAM wasn't run in that cell, and its energies at those charges are given the same changes. Any other charge takes the change of the nearest one that was repeated.", "As the Fermi level rises through the gap, the defect's charge goes from +2 to +1, then 0. (+2/+1) lies 0.28 eV above the valence-band top and 1.15 eV below the conduction-band bottom. (+1/0) isn't settled: at a charge of 0, a further electron may well be held like the one before it, but this method can't show by how much. It isn't known whether the defect can turn negative.", "Counting from the valence-band top, the study from r²SCAN+rVV10's energies, in HSE06's gap of 1.3 eV, has (+1/0) not settled.", "At a charge of +2, with three unpaired electrons and 92% of the atoms' spin on one Co, it has 4 Al at 2.76 to 2.81 Å, 2 As at 2.90 to 2.95 Å and 4 Sb at 2.92 to 2.97 Å. At a charge of +1, with two unpaired electrons and 97% of the atoms' spin on one Co, it has 4 Al at 2.67 to 2.72 Å, 2 As at 2.90 to 2.97 Å and 4 Sb at 2.96 Å.", "The defect's own relaxation in DD-RSH-CAM gained 0.12 eV at +3, 0.96 eV at +2, 0.02 eV at +1, 0.03 eV at 0 and 0.48 eV at −1.", "At a charge of +2 the defect can capture an electron from the conduction-band bottom, which frees 1.15 eV. The atoms then move, by 1.6 amu^½ Å in mass-weighted distance, and give 0.15 eV to phonons, so the emission peaks at 0.99 eV. Of that relaxation, 0.03 eV is the correction for the cell's size, mostly for the ions' polarisation beyond it. The motion and its forces are only those within the cell. By the forces that set off that motion, the phonons' mean energy is 36 meV, and so the Huang–Rhys factor is 4.2. That makes the band 0.18 eV wide at half its height in the cold, and 0.23 eV at 300 K. The two states' parabolas cross 1.6 eV up, which is the classical barrier to capture without light. Any error in DD-RSH-CAM's gap passes into these energies. Stiff modes rule the phonons' mean energy, so the Huang–Rhys factor is a lower bound. This isn't the light of a transition within Co's own d or f shells, which wasn't calculated. This hybrid's light, as it's calculated here, wasn't checked against measurement. This capture's relaxation rests on one k-point in the first supercell, and has no usable check on more. ", "Where Co has a partly filled d or f shell, its levels are less sure, since its starting structures and spins come from semilocal functionals, and a hybrid too can misplace such a shell. That near the valence-band top, and at so high a charge, (+2/+1) may not lie in the gap at all, given the error of the correction for the cell's size.", "These further numbers aren't settled. By DD-RSH-CAM's own states, at +3, +2, +1, 0 and −1, (+1/0) lies 0.04 eV inside the conduction band. The energy of so spread an electron depends on the cell. At its one k-point, the perfect crystal's lowest empty level lies 0.47 eV above the conduction-band bottom, and the electron gains up to 0.18 eV by exchange with itself."]}, "run_times": ["HSE06 single point, with a search for lower states, in our DFT code (48 atoms): 538 s on 8 vCPUs (Intel Xeon).", "HSE06 relaxation, with a search for lower states, in our DFT code, 12 runs (48 to 49 atoms): 148 to 3,460 s each on 8 vCPUs (AMD EPYC, Intel Xeon).", "HSE06 band edges of the host in our DFT code, 2 runs (4 atoms): 13 s each on 16 vCPUs (Intel Xeon).", "HSE06 relaxation of the host's own cell in our DFT code (4 atoms): 9 s on 8 vCPUs (AMD EPYC).", "DD-RSH-CAM single point, with a search for lower states, in our DFT code, 2 runs (48 to 49 atoms): 689 to 798 s each on 8 vCPUs (AMD EPYC, Intel Xeon).", "DD-RSH-CAM relaxation, with a search for lower states, in our DFT code, 11 runs (48 to 49 atoms): 185 to 11,779 s each on 8 vCPUs (AMD EPYC, Intel Xeon).", "DD-RSH-CAM band edges of the host in our DFT code, 2 runs (4 atoms): 14 to 16 s each on 16 vCPUs (Intel Xeon).", "DD-RSH-CAM relaxation of the host's own cell in our DFT code (4 atoms): 16 s on 8 vCPUs (Intel Xeon).", "HSE06 single point of a reference in our DFT code (2 atoms): 239 s on 8 vCPUs (AMD EPYC).", "r²SCAN+rVV10 single point, with a search for lower states, in our DFT code, 2 runs (48 to 49 atoms): 75 to 94 s each on 8 vCPUs (AMD EPYC, Intel Xeon).", "r²SCAN+rVV10 single point of a reference in our DFT code (2 atoms): 22 s on 8 vCPUs (AMD EPYC)."]}